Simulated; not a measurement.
{"formula": "B6P", "space_group": "R-3m", "property": "point defect", "of": {"defect": "Si on P's site"}, "method": {"name": "HSE06 supercell at one k-point, with the atoms held where r²SCAN left them after a search in PBEsol, and corrected for its size", "program": "VASP 6.6.1, with our DFT code for the band gap and the permittivities, our DFT code for the step to the valence-band top, and pydefect 0.10.1 for the correction", "known_error": "Only two deep acceptors' levels were checked, which were 0.06 and 0.13 eV deeper than measured. Any check of this hybrid's levels against measurement, here or in the notes, used r²SCAN's step from the supercell's highest filled level to the valence-band top. None was repeated with the hybrid's own step, which is used here. That step is calculated in our DFT code, and is taken to be the same in VASP."}, "notes": ["Charges from +1 to −1 were calculated, in a supercell of 112 atoms whose images lie 10.5 Å apart. There, at one mean-value k-point, away from Γ, VASP relaxed eight defect structures with PBEsol, and then, with r²SCAN, the best at each charge that the defect held. A relaxation stops, often at its first step in the second functional, once it is predicted to gain under 4 meV more in the first or 8 meV in the second, and that gain is counted. One that runs out of steps may have up to 50 meV left. The size correction (after Kumagai and Oba) uses a static permittivity of 7.5 to 7.7 by axis.", "Only the nearest neighbours are listed, so longer bonds may be left out.", "The remaining notes are on the crystal's structure and ground state.", "The gap in r²SCAN is typically 20 to 30% too narrow, by our tests."], "caution": "Some of these results are doubtful; see the notes after them.", "values": {"host_band_gap_eV": 3.22, "stable_charges": [0, -1], "transition_levels": [{"charges": "0/-1", "above_valence_band_eV": null, "below_conduction_band_eV": null}]}, "structure": {"cell": {"a": 5.98, "c": 11.829}, "sites": [["B", "18h", 0.1046, 0.8954, 0.3826], ["B", "18h", 0.1555, 0.8445, 0.5284], ["P", "6c", 0, 0, 0.0949]], "relaxed_in": "r²SCAN", "starting_structure": "a calculated one from the Materials Project"}, "ground_state": {"method": "r²SCAN", "program": "our DFT code", "energy_above_hull_meV_per_atom": 0, "magnetic_order": "none"}, "notes_on_the_results": {"notes": ["VASP then ran HSE06 on three of the defect's structures and on the perfect cell, with the atoms held. Those are the states that were stable in r²SCAN or might become so, and the hybrid hasn't tested any other charge. The valence-band top is the perfect cell's highest level, moved by HSE06's own step from its k-point to the true top, and the gap of 3.2 eV is HSE06's by our DFT code. The step from the perfect cell's highest filled level to the valence-band top is 0.47 eV, by two HSE06 runs in our DFT code on r²SCAN's structures: the perfect supercell at its one k-point, and the crystal's own cell on a k-mesh. Having only one k-point shifts that level, usually downwards through the exact exchange, and counting the step from it cancels that error.", "A carrier that is widely spread in r²SCAN isn't shown to be localised in the hybrid. In so small a cell its exchange with itself and the size correction then make its level too deep, so that isn't settled. In our tests such acceptors came out 0.15 to 0.35 eV deeper than measured.", "As the Fermi level rises through the gap, the defect's charge goes from 0 to −1. (0/−1) isn't settled, and came out 0.53 eV above the valence-band top and 2.69 eV below the conduction-band bottom. No positive state was found to be stable in the gap (though the crossing (+1/0) lies only 0.31 eV inside the valence band).", "Counting from the valence-band top, the study from r²SCAN's energies, in the same gap, has (0/−1) at 0.39 eV. Not all of that study's levels are settled.", "At a charge of −1, it has 3 B at 1.93 Å and 1 P at 2.27 Å, where P had 3 B at 1.91 Å and 1 P at 2.24 Å. At a charge of 0, with one unpaired electron and 53% of the atoms' spin on two B and one Si, it has 3 B at 1.92 to 2.00 Å and 1 P at 2.24 Å, where P had 3 B at 1.91 Å and 1 P at 2.24 Å.", "At a charge of +1, HSE06 leaves a force of 0.7 eV/Å, net of any in the perfect cell, on an atom of a localised state that misses being stable by 0.31 eV, so that state might gain up to some tenths of an eV by relaxing.", "HSE06 often makes so wide a gap too narrow, by a few tenths of an eV or, in the widest, by over 2 eV, so levels may lie further from one edge or both than is given, and one just inside the true gap may be missed."]}, "run_times": {"this_property": ["Our DFT code, r²SCAN single point (14 atoms, 80 k-points): 5 s on 4 vCPUs (Intel Xeon 6975P-C).", "Our DFT code, HSE06 single point with band energies (14 atoms, 80 k-points, bands at 4 k-points): 27 s on 16 vCPUs (AMD EPYC).", "Our DFT code, r²SCAN single point with band energies (14 atoms, 175 k-points, bands at 4 k-points): 13 s on 4 vCPUs (AMD EPYC 7571).", "Our DFT code, r²SCAN DFPT Γ-point phonons, permittivity and Born charges with their ground state (14 atoms, 5×5×5 k-mesh, further k-points of its own for the field's response): 17 s on 16 vCPUs (AMD EPYC).", "pydefect, finite-size charge corrections, 10 runs: 2 to 4 s each on 4 vCPUs (AMD EPYC), summing to 26 s.", "Our DFT code, HSE06 single point of the perfect supercell for the step to the valence-band top (112 atoms, 1 k-point): 18 s on 16 vCPUs (Intel Xeon).", "Our DFT code, HSE06 single point with band edges for the step to the valence-band top (14 atoms, 216 k-points): 16 s on 16 vCPUs (Intel Xeon).", "Its runs, timed or not, include those on the perfect crystal, and the semilocal search for the defect's structures."]}}